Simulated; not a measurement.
{"formula": "LiBeP", "space_group": "P4/nmm", "property": "point defect", "of": {"defect": "Mg on Li's site"}, "method": {"name": "r²SCAN supercell at one k-point, searched from several starting structures in PBEsol, corrected for its size, and set against HSE06's band edges", "program": "VASP 6.6.1, with our DFT code for the band edges and the permittivity, and pydefect 0.10.1 for the correction"}, "notes": ["Charges from +1 to −1 were calculated, in a supercell of 60 atoms whose images lie 10.1 Å apart. There, at one mean-value k-point, away from Γ, VASP relaxed ten defect structures with PBEsol, and then, with r²SCAN, the best at each charge that the defect held. A relaxation stops, often at its first step in the second functional, once it is predicted to gain under 4 meV more in the first or 8 meV in the second, and that gain is counted. One that runs out of steps may have up to 50 meV left. The size correction (after Kumagai and Oba) uses a static permittivity of 10.9 to 16.4 by axis.", "Aligned by the mean electrostatic potential, HSE06's valence-band top lies 0.30 eV below r²SCAN's, and its conduction-band bottom 0.07 eV below r²SCAN's, whose gap is 1.53 eV with the supercell's settings. Unless it is said below, a deep level stays put while those edges move, so its depth changes by that edge's shift.", "Only the nearest neighbours are listed, so longer bonds may be left out.", "The remaining notes are on the crystal's structure and ground state.", "The gap in r²SCAN is typically 20 to 30% too narrow, by our tests."], "caution": "Some of these results are doubtful; see the notes after them.", "structure": {"origin_choice": 2, "cell": {"a": 3.608, "c": 6.003}, "sites": [["Li", "2c", 0.25, 0.25, 0.3535], ["Be", "2a", 0.75, 0.25, 0], ["P", "2c", 0.25, 0.25, 0.783]], "relaxed_in": "r²SCAN", "starting_structure": "a measured one from the Crystallography Open Database"}, "values": {"host_band_gap_eV": 1.77, "stable_charges": [1, 0], "transition_levels": [{"charges": "+1/0", "above_valence_band_eV": 1.75, "below_conduction_band_eV": 0.02, "kind": "shallow donor"}], "formation_energy_with_fermi_level_at_valence_band_top_eV": {"+1": -0.3, "0": 1.44}, "formation_energy_with_fermi_level_in_mid_gap_eV": 0.58, "growth_for_these_energies": {"favours_the_defect": "most", "chemical_potentials_from_elements_at_0_K_eV": {"Mg": -0.71, "Li": -0.91}, "in_equilibrium_with": ["elemental Be", "solid MgBe₂P₂ from the Materials Project", "solid LiMgP from the Materials Project"]}}, "ground_state": {"method": "r²SCAN", "program": "our DFT code", "energy_above_hull_meV_per_atom": 0, "magnetic_order": "none"}, "notes_on_the_results": {"notes": ["The level (+1/0) is shallow: no deeper state of its electron was found by a search that began in PBEsol, and a hydrogen-like model with a calculated band mass of 0.33 free-electron masses binds it by roughly 0.022 eV.", "At a charge of +1, it has 5 P at 2.57 to 2.68 Å, 4 Be at 2.83 Å and 4 Li at 3.16 Å, where Li had 5 P at 2.58 to 2.68 Å, 4 Be at 2.79 Å and 4 Li at 3.10 Å.", "At a charge of −1 the extra electrons spread widely from each of the search's usual starting structures that settled in PBEsol, whose conduction band lies too low. A DX centre isn't ruled out.", "With the Fermi level less than 0.30 eV above the valence-band top its energy is below zero, so it would form until it had pushed the Fermi level back."], "on_the_method": {"known_error": "Twenty donors' levels were 0.15 eV from measured ones on average, but the seven deeper than 0.1 eV were 0.4 off and the worst 1.4; formation energies were 0.5 eV off for Schottky and Frenkel pairs, nearly all in halides, and a like calculation of neutral oxygen vacancies was 0.8 eV off."}}, "run_times": {"this_property": ["Our DFT code, r²SCAN single point (6 atoms, 128 k-points): 7 s on 4 vCPUs (Intel Xeon Platinum 8259CL).", "Our DFT code, HSE06 single point with band energies (6 atoms, 128 k-points, bands at 3 k-points): 17 s on 16 vCPUs (AMD EPYC).", "Our DFT code, r²SCAN single point with band energies (6 atoms, 216 k-points, bands at 4 k-points): 5 s on 4 vCPUs (AMD EPYC).", "Our DFT code, r²SCAN DFPT Γ-point phonons, permittivity and Born charges with their ground state (6 atoms, 192 k-points, 600-point k-mesh for the density and further k-points of its own for the field's response): 35 s on 4 vCPUs (AMD EPYC).", "pydefect, finite-size charge corrections, 9 runs: 2 to 3 s each on 4 vCPUs (AMD EPYC), summing to 20 s.", "Its runs, timed or not, include those on the perfect crystal, and any on an element, but not those behind its hull of competing phases."]}}